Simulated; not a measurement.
{"material": "amorphous Hf₈₂La₁₈ oxide", "nominal_atomic_percent": {"Hf": 28.18, "La": 6.19, "O": 65.64}, "how_its_cells_were_made": "The learned potential PET-MAD-S 1.6 cooled 6 melts of about 99 atoms (starting temperature 4400 to 4500 K) at 96 to 98 K/ps, with its pressure corrected to DFT's, to 45% of their starting temperature, and then to 300 K in a few ps. VASP, in r²SCAN+rVV10 without spin, then relaxed each glass's atoms and volume at 0 K. Springs kept the hot anions from pairing. So fast a quench leaves more disorder than a real glass has, and the composition may really crystallise or unmix.", "cell": "Number 4 of 6. One cell's values scatter about the glass's.", "atoms_in_the_cell": {"Hf": 28, "La": 6, "O": 65}, "structure": {"method": "A learned potential's quench, last relaxed in r²SCAN+rVV10 by our DFT code.", "cubic_cell_side_angstrom": 10.816, "positions_angstrom": {"Hf": [[10.61, 8.64, 0.97], [8.54, 10.19, 9.03], [8.02, 6.4, 1.03], [10.42, 6.95, 9.02], [6.15, 0.71, 3.42], [4.75, 10.68, 8.96], [8.33, 3.71, 2.8], [3.06, 7.11, 3.25], [5.43, 7.43, 8.92], [8.09, 7.69, 6.99], [0.72, 2.61, 2.57], [1.4, 1.02, 10.29], [2.8, 8.61, 0.06], [4.45, 3.4, 9.07], [7.44, 4.7, 8.48], [4.35, 5.65, 0.4], [0.9, 10.02, 4.52], [1.59, 4.58, 8.57], [8.98, 0.52, 1.67], [6.59, 1.66, 7.39], [10.52, 1.93, 7.72], [5.75, 8.9, 1.32], [6.31, 2.07, 0.33], [2.8, 0.15, 2.29], [4.07, 3.37, 2.82], [8.78, 1.45, 5.03], [9.88, 3.6, 10.59], [0.44, 5.68, 2.17]], "La": [[8.56, 8.45, 3.88], [4.77, 9.16, 5.63], [2.77, 2.27, 6.02], [10.63, 5.51, 5.61], [1.26, 9.59, 7.72], [6.26, 5.27, 5.15]], "O": [[6.5, 6.44, 7.36], [5.54, 9.61, 3.3], [2.37, 1.78, 1.18], [10.2, 9.85, 2.57], [1.37, 10.11, 0.83], [6.76, 0.26, 1.37], [3.97, 10.04, 1.08], [8.29, 2.48, 0.81], [7.13, 8.79, 5.7], [3.56, 7.01, 9.89], [9.34, 7.44, 10.64], [1.05, 6.33, 7.66], [3.24, 4.03, 7.53], [9.13, 10.04, 0.12], [4.17, 1.25, 3.33], [8.14, 0.1, 3.63], [0.65, 3.6, 6.89], [1.38, 6.29, 3.91], [6.66, 3.67, 6.9], [9.15, 3.23, 8.67], [10.49, 0.3, 9.05], [10.53, 4.27, 3.55], [9.05, 5.97, 7.84], [9.61, 1.95, 3.11], [5.42, 5.25, 9.24], [6.67, 1.29, 5.3], [9.41, 4.82, 1.44], [0.12, 5.27, 9.92], [0.91, 8.33, 9.84], [1.51, 7.37, 1.35], [8.54, 6.51, 5.3], [8.35, 3.4, 4.81], [8.05, 4.99, 10.34], [6.52, 2.95, 9.28], [4.42, 7.0, 4.64], [2.28, 3.2, 3.69], [8.57, 0.96, 7.22], [6.87, 0.51, 9.39], [2.41, 10.31, 5.81], [9.68, 8.71, 7.97], [7.26, 5.42, 2.79], [10.66, 0.98, 5.76], [3.5, 5.27, 2.25], [2.74, 10.28, 9.5], [4.12, 7.61, 1.54], [6.49, 2.57, 2.6], [5.25, 9.12, 10.15], [1.24, 0.82, 3.43], [9.85, 7.14, 2.27], [4.51, 1.53, 10.21], [3.01, 4.41, 10.09], [7.26, 8.56, 8.7], [7.57, 8.3, 1.79], [4.71, 3.74, 4.57], [0.89, 4.02, 1.16], [0.73, 2.83, 9.49], [2.41, 9.12, 3.42], [5.1, 3.71, 0.79], [1.68, 1.2, 7.92], [5.7, 10.61, 7.22], [10.55, 8.71, 5.37], [4.22, 8.58, 7.82], [10.6, 1.59, 0.76], [4.54, 1.83, 7.71], [6.11, 6.86, 0.25]]}}, "density": {"method": "The volume that VASP's r²SCAN+rVV10 gave after the learned potential's quench.", "known_error": "It was 4% from the measured density (root mean square) in 45 oxide glasses and dense films.", "g_per_cm3": 9.02}, "thermal_conductivity": {"method": "Calculated by the harmonic theory of Allen and Feldman, in r²SCAN+rVV10 without spin, by our plane-wave PAW DFT code. That relaxed the cell's atoms again at its volume, to 0.003 eV/Å, and found its force constants by perturbation theory, at 500 eV and Γ. They were interpolated to 4×4×4 wavevectors, with the long-ranged forces of the Born charges. A mode's diffusivity sums its couplings to the others by the heat flux, and we gave that sum's delta function a Gaussian's standard deviation of 1.1 meV, which is four spacings of the lower half of the modes. The modes have Bose–Einstein statistics, and the structure is frozen at every temperature. Anharmonicity, the long free paths of sound waves, any electrons' heat and a film's interfaces are left out.", "known_error": "It usually reads low, and it failed its check on films. For about 55 bulk oxide glasses at room temperature, it gave a median 0.8 of the measured value, and 0.65 to 1.1 for eight in ten. About a quarter of those were measured as diffusivities, which we multiplied by our own heat capacities. For 19 oxide and nitride films the median was 0.8 too, but that range was 0.5 to 1.6, and it predicted the changes between one laboratory's films no better than assuming none. In–Zn and In–Ga–Zn oxides read 0.45 to 0.75, and no oxide of Hf or Zr could be checked. Other temperatures are nearly unchecked, and the cold values can be much lower still, as Si₃N₄'s was at 100 K.", "at_300_k_w_per_m_k": 0.793, "along_x_y_and_z_at_300_k_w_per_m_k": [0.745, 0.855, 0.78], "by_temperature_w_per_m_k": {"100 K": 0.397, "150 K": 0.545, "200 K": 0.657, "250 K": 0.737, "300 K": 0.793, "400 K": 0.863, "500 K": 0.901, "600 K": 0.924}}, "dielectric_response": {"method": "Perturbation theory in r²SCAN+rVV10 by our DFT code, on a shifted 2×2×2 mesh, with the ions' part from the harmonic modes at Γ. One soft mode can dominate that part in a cell.", "known_error": "These weren't themselves checked against measurements. In 356 oxide cells both constants were a median 2% above those of a method in VASP, whose static constant erred by about 25% against measured oxides. That one was 1.6 to 1.8 times too high for five of nine films with much La or Zr, and only 0.4 to 0.6 of the four highest measured constants, those of Nb₂O₅, SrTa₂O₆, LaLuO₃ and a bismuth borate.", "electronic_dielectric_constant": 4.4, "static_dielectric_constant": 23.2, "mean_born_charges_e": {"Hf": 4.9, "La": 4.37, "O": -2.51}}, "run_times": ["r²SCAN+rVV10 relaxation, perturbation theory with a field and Allen–Feldman sums in our DFT code (99 atoms): 837 s on 16 vCPUs (AMD EPYC)."]}